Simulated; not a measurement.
{"formula": "HfS3", "space_group": "P2_1/m", "property": "point defect", "of": {"defect": "Br on S's site", "site": ["S", "2e", 0.7377, 0.25, 0.4466]}, "method": {"name": "HSE06 supercell at one k-point, with the atoms held where r²SCAN+rVV10 left them after a search in PBEsol, and corrected for its size", "program": "VASP 6.6.1, with our DFT code for the band gap and the permittivities, and pydefect 0.10.1 for the correction", "known_error": "Twenty donors' levels were 0.13 eV from measured ones on average, but the eight deeper than 0.1 eV were 0.3 off and the worst 1.2."}, "notes": ["A DX centre isn't ruled out, since the search has missed that deep state of charge −1 in other such donors. Only the nearest neighbours are listed, so longer bonds may be left out.", "A shallow level's depth isn't the hybrid's own, since the model takes its mass and permittivity from the study in r²SCAN.", "The remaining notes are on the crystal's structure and ground state.", "The gap in r²SCAN+rVV10 is typically 20 to 30% too narrow, by our tests."], "caution": "Some of these results are doubtful; see the notes after them.", "structure": {"cell": {"a": 5.104, "b": 3.596, "c": 8.987, "beta": 97.43}, "sites": [["Hf", "2e", 0.2149, 0.25, 0.3453], ["S", "2e", 0.0302, 0.25, 0.8277], ["S", "2e", 0.6233, 0.25, 0.8301], ["S", "2e", 0.7377, 0.25, 0.4466]], "relaxed_in": "r²SCAN+rVV10", "starting_structure": "a calculated one from the Materials Project"}, "values": {"host_band_gap_eV": 1.97, "stable_charges": [1, 0], "further_charges_may_be_stable": true, "transition_levels": [{"charges": "+1/0", "above_valence_band_eV": 1.87, "below_conduction_band_eV": 0.1, "kind": "shallow donor"}]}, "ground_state": {"method": "r²SCAN+rVV10", "program": "our DFT code", "energy_above_hull_meV_per_atom": 0, "magnetic_order": "none"}, "notes_on_the_results": {"notes": ["Charges from +1 to −1 were calculated, in a supercell of 48 atoms whose images lie 9.7 Å apart. There, at one k-point, VASP relaxed ten defect structures with PBEsol, and then, with r²SCAN+rVV10, the best at each charge that the defect held. A relaxation stops, often at its first step in the second functional, once it is predicted to gain under 4 meV more in the first or 8 meV in the second, and that gain is counted. One that runs out of steps may have up to 50 meV left. The size correction (after Kumagai and Oba) uses a static permittivity of 5.8 to 14.6 by axis. Of three sites it is on the one that is lowest at a charge of +1, by 0.48 and 0.52 eV in PBEsol. Its other charges were started only there, and on another site its levels may differ.", "VASP then ran HSE06 on two of the defect's structures and on the perfect cell, with the atoms held. Those are the states that were stable in r²SCAN or might become so, and the hybrid hasn't tested any other charge. The valence-band top is the perfect cell's highest level, moved by r²SCAN's step from its k-point to the true top, and the gap of 2.0 eV is HSE06's by our DFT code. These values leave out spin–orbit coupling, which hardly changes the ground state's gap.", "As the Fermi level rises through the gap, the defect's charge goes from +1 to 0. (+1/0) is shallow: no deeper state of its electron was found, and a hydrogen-like model with a calculated band mass of 0.67 free-electron masses binds it by roughly 0.1 eV. No negative state was found to be stable in the gap.", "Counting from the valence-band top, the study from r²SCAN+rVV10's energies, in the same gap, has (+1/0) shallow, about 0.1 eV from its own band's edge by a hydrogen-like model.", "At a charge of +1, it has 4 Hf at 2.75 to 2.82 Å and 6 S at 3.28 to 3.35 Å, where S had 4 Hf at 2.58 to 2.71 Å and 6 S at 3.26 to 3.39 Å.", "In HSE06 some of the charge is in a band at a charge of 0, so that state is left out.", "These further numbers aren't settled. A state at a charge of 0 isn't counted, since some of the charge is in a band. If it is counted, then by HSE06's own states, at +1 and 0, (+1/0) lies 0.00 eV below the conduction-band bottom. The energy of so spread an electron depends on the cell. At its one k-point, the perfect crystal's lowest empty level lies 0.36 eV above the conduction-band bottom, and the electron gains up to 0.13 eV by exchange with itself."]}, "run_times": {"this_property": ["Our DFT code, r²SCAN single point, 2 runs (8 atoms): 3 s (60 k-points) and 7 s (252 k-points) on 4 vCPUs (AMD EPYC).", "Our DFT code, r²SCAN single point with band energies, 4 runs (8 atoms): from 4 s (60 k-points, bands at 11 k-points) to 10 s (120 k-points, bands at 4 k-points) on 4 vCPUs, summing to 27 s.", "Our DFT code, HSE06 single point with band energies (8 atoms, 96 k-points, bands at 4 k-points): 96 s on 16 vCPUs (Intel Xeon).", "Our DFT code, r²SCAN DFPT Γ-point phonons, permittivity and Born charges with their ground state (8 atoms, 96 k-points, 640-point k-mesh for the field's response in a reduced basis): 3.9 min on 16 vCPUs (AMD EPYC).", "pydefect, finite-size charge corrections, 10 runs: 2 to 3 s each on 4 vCPUs (Intel Xeon), summing to 21 s.", "Its runs, timed or not, include those on the perfect crystal, and the semilocal search for the defect's structures."]}}